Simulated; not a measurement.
{"formula": "Ca2InBiAs", "space_group": "P2_1/m", "property": "electric field gradients and quadrupole couplings", "method": {"name": "r²SCAN+rVV10", "program": "dft", "known_error": "In our tests on 74 crystals, 83 quadrupole couplings of various elements lay typically 10% from the measured ones, and within 25% four times in five, though small ones can be far off."}, "notes": ["The gradients are for atoms at rest. Vzz is the tensor's principal value of largest size. A coupling is the size of eQVzz/h, for the isotope's tabulated quadrupole moment Q (Stone, IAEA, INDC(NDS)-0833, 2021, and for Bi arXiv:2503.19488). A site's number counts its element's sites in the structure's order. The gradients are calculated with harder PAW data than usual, which can change the gradients at elements other than Bi by about a tenth.", "Spin–orbit coupling is left out, which can move the gradients at and beside In and Bi. In our tests it moved some heavy elements' by next to nothing, and Bi's in Bi₂Se₃ by over half."], "caution": "Some of these results are doubtful; see the notes after them.", "structure": {"cell": {"a": 8.426, "b": 4.426, "c": 8.388, "beta": 116.19}, "sites": [["Ca", "2e", 0.0493, 0.25, 0.3384], ["Ca", "2e", 0.5623, 0.25, 0.701], ["In", "2e", 0.6192, 0.25, 0.0944], ["Bi", "2e", 0.1488, 0.25, 0.9903], ["As", "2e", 0.7212, 0.25, 0.4443]], "relaxed_in": "r²SCAN+rVV10", "starting_structure": "a calculated one from the Alexandria database"}, "values": {"sites": {"Ca1": {"Vzz_1e21_V_per_m2": 1.64, "asymmetry": 0.3, "isotope": "43Ca", "quadrupole_coupling_size_MHz": 1.62, "highest_NQR_line_MHz": 0.345}, "Ca2": {"Vzz_1e21_V_per_m2": -0.35, "asymmetry": 0.3, "isotope": "43Ca", "quadrupole_coupling_size_MHz": 0.345, "highest_NQR_line_MHz": 0.073}, "In": {"Vzz_1e21_V_per_m2": -5.1, "asymmetry": 0.78, "isotope": "115In", "quadrupole_coupling_size_MHz": 95.1, "highest_NQR_line_MHz": 15.0}, "Bi": {"Vzz_1e21_V_per_m2": -72.0, "asymmetry": 0.52, "Vzz_axis": "at 82° to its shortest bond (to In)", "isotope": "209Bi", "quadrupole_coupling_size_MHz": 735, "highest_NQR_line_MHz": 120}, "As": {"Vzz_1e21_V_per_m2": 12.7, "asymmetry": 0.34, "isotope": "75As", "quadrupole_coupling_size_MHz": 95.5, "highest_NQR_line_MHz": 48.7}}}, "ground_state": {"method": "r²SCAN+rVV10", "program": "dft", "energy_above_hull_meV_per_atom": 34, "magnetic_order": "none"}, "notes_on_the_results": {"notes": ["By Löwdin's projections, Bi's p orbital along the axis of Vzz holds 1.47 electrons, and the two across it 1.05 each on average. These counts move charge from anions to cations, so they compare only between sites with like neighbours, and to about 0.03 electron. In our tests such counts followed large changes of a gradient, but not always those of about 10%.", "At Ca1, Ca2, In and As, a coarser mesh of k-points may change the gradient by up to a quarter, or by 0.04 × 10²¹ V/m² where it is small."]}, "run_times": {"this_property": ["r²SCAN+rVV10 single point with electric field gradients, 2 runs (10 atoms, 800 eV cutoff): 49 s (672 k-points) and 2.0 min (1,440 k-points) on 16 vCPUs (AMD EPYC).", "r²SCAN+rVV10 single point (10 atoms, 336 k-points): 21 s on 16 vCPUs (AMD EPYC).", "Together these used 50 vCPU-minutes."]}}